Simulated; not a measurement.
{"formula": "CoFeO(PO4)", "space_group": "Pnma", "property": "surface energy and band edges", "of": {"face": "(0 1 0)", "termination": "half a plane of Co, with O at 0.38 Å beneath it as cut"}, "method": {"name": "r²SCAN+U (U = 2.3 eV on Co and 2.5 eV on Fe) on a slab, with HSE06 for the band edges that are marked so", "program": "dft", "known_error": "Magnets with a gap are untested, and on ten faces of other crystals ionisation energies were on average 0.8 eV too low in r²SCAN and 0.4 eV off in HSE06, and up to 1.7 and 1.1 too low. No slab in those tests had a U."}, "notes": ["The slab was started in the crystal's magnetic order, and no other was tried at the face.", "The band edges are the crystal's own, and leave out the face's states in the gap.", "The moments are sizes, for each element's outermost atoms, however deep those lie. Each is within a sphere whose radius is about 0.4 of its atom's shortest bond, so a change in that bond at the face changes the value by that alone.", "The cut leaves half of one plane on each side, and a face that ends in a whole plane can have very different values.", "The cut breaks 11.1 Co–O (2.06 to 2.18 Å) and 7.4 Fe–O (2.04 Å) bonds per nm², for the two new faces together.", "The slab is bare and stoichiometric. A learned potential (PET-OMat) chose its cut and starting positions, from which r²SCAN+U relaxed it, with its middle held. A reconstruction may have been missed.", "The remaining notes are on the crystal's structure and ground state.", "In our tests on oxides, the gap in r²SCAN with a U missed measured ones by 0.5 eV on average, and was about as often too wide as too narrow.", "r²SCAN+U can choose the wrong magnetic order, or give one to a crystal that really has none."], "caution": "Some of these results are doubtful; see the notes after them.", "values": {"surface_energy_J_per_m2": 1.12, "ionisation_energy_eV": 6.89, "electron_affinity_eV": 4.57, "ionisation_energy_hse06_eV": 7.42, "electron_affinity_hse06_eV": 4.22, "gap_at_face_eV": 2.16, "empty_surface_states_below_conduction_bottom_eV": 0.16, "tensile_surface_stress_averaged_over_directions_N_per_m": 0.9, "outer_atoms_move_out_from_slab_middle_A": {"Co": -0.51}, "moment_within_spheres_of_topmost_atoms_μB": {"Co": 2.46, "Fe": 3.84}, "their_moment_within_spheres_in_the_crystal_μB": {"Co": 2.6, "Fe": 3.9}}, "structure": {"cell": {"a": 7.251, "b": 6.474, "c": 7.474}, "sites": [["Co", "4a", 0, 0, 0], ["Fe", "4c", 0.1486, 0.25, 0.2879], ["P", "4c", 0.3751, 0.25, 0.8625], ["O", "4c", 0.0489, 0.25, 0.5248], ["O", "4c", 0.201, 0.25, 0.9821], ["O", "4c", 0.4002, 0.25, 0.3527], ["O", "8d", 0.1299, 0.5587, 0.2398]], "relaxed_in": "r²SCAN+U (U = 2.3 eV on Co and 2.5 eV on Fe)", "starting_structure": "a measured one from the Crystallography Open Database", "slab": {"atoms": 96, "thickness_A": 19.4, "surface_cell": {"a": 7.25, "b": 7.47, "gamma": 90.0}}}, "ground_state": {"method": "r²SCAN+U", "program": "dft", "energy_above_hull_meV_per_atom": 0, "magnetic_order": "antiferromagnetic"}, "notes_on_the_results": {"notes": ["In HSE06 the crystal and the slab may have their open shells in different states, so its band edges are less sure.", "In the slab's middle, the orbitals that have a U started from the crystal's own filling. Near its faces they went on from a thinner slab's, which had started from that too. The free atoms were slightly shaken. Some or all of the outer Co ions ended in another filling than the crystal's. The outer ions' other fillings weren't searched, and one may lie lower."]}, "run_times": {"this_property": ["The learned potential PET-OMat, first guess at the structure, which DFT may not use (32 atoms): 9 s on 4 vCPUs (AMD EPYC).", "The learned potential PET-OMat, screening and relaxations of candidate slabs, 4 runs: from 1.7 min (at most 96 atoms, 1 face) to 12 min (at most 200 atoms, 5 faces) on 16 vCPUs (AMD EPYC), summing to 25 min.", "r²SCAN+U relaxation in a fixed cell, 9 runs (spin-polarised): from 61 s (32 atoms, 36 k-points, 6 steps) to 7.8 min (64 atoms, 9 k-points, cell with vacuum, 9 steps) on 16 vCPUs, summing to 38 min.", "r²SCAN+U single point, 12 runs (spin-polarised): from 8 s (32 atoms, 36 k-points) to 3.1 min (96 atoms, 12 k-points, cell with vacuum) on 16 vCPUs, summing to 13 min.", "r²SCAN+U single point with band energies, 4 runs (spin-polarised): from 8 s (32 atoms, 36 k-points, bands at 1 k-point) to 8.0 min (96 atoms, 9 k-points, bands at 20 k-points, cell with vacuum) on 16 vCPUs, summing to 15 min.", "HSE06 single point with band energies (32 atoms, 36 k-points, bands at 5 k-points, spin-polarised): 2.0 min on 16 vCPUs (AMD EPYC).", "HSE06 single point, 3 runs (64 atoms, 4 k-points, spin-polarised, cell with vacuum): 2.7 to 3.9 h each on 16 vCPUs (Intel Xeon), summing to 9.8 h.", "HSE06 single point, with its SCF unconverged (64 atoms, 4 k-points, spin-polarised, cell with vacuum): 9.4 min on 16 vCPUs (AMD EPYC).", "Together these used 184 vCPU-hours.", "These runs were for 3 cuts of its faces together."]}}